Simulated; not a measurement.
{"formula": "YSi", "space_group": "Cmcm", "property": "a calculation that gave no result", "of": "relaxed structure and ground state", "method": {"name": "vdW-DF2", "program": "VASP 6.6.1", "in_general": "The crystal is relaxed with density functional theory in VASP, a plane-wave PAW code, using vdW-DF2, a nonlocal van der Waals functional, with spin. DFT starts from a learned potential's guess (PET-MAD or PET-OMat) where that lies near the starting structure, and from the starting structure too where the guess goes far. A few collinear magnetic orders are tried wherever a moment survives, and the relaxation keeps the starting symmetry unless such an order lowers it. All this is at 0 K, for perfectly ordered crystals, without zero-point energy, spin–orbit coupling or a Hubbard U. VASP gives the energies, forces and stresses, and our own optimiser moves the atoms and the cell, with the stress corrected for the finite cutoff."}, "notes": ["Its times may leave out other runs that it had begun."], "structure": {"relaxed_in": null, "starting_structure": "a calculated one from the Materials Project", "before_relaxation": {"space_group": "Cmcm", "cell": {"a": 4.287, "b": 10.568, "c": 3.834}, "sites": [["Y", "4c", 0, 0.1406, 0.25], ["Si", "4c", 0, 0.4245, 0.25]]}}, "notes_on_the_results": {"notes": ["The electrons did not reach self-consistency."]}, "run_times": {"this_calculation": ["VASP, vdW-DF2 single point (4 atoms, 48 k-points, spin-polarised, light settings): 35 s on 16 vCPUs (AMD EPYC).", "The learned potential PET-OMat, finite-difference Hessian to precondition DFT's relaxation (4 atoms): 12 s on 4 vCPUs (AMD EPYC).", "VASP, vdW-DF2 relaxation, with its SCF unconverged, 2 runs (4 atoms, 200 k-points): 7.6 to 8.0 min each on 16 vCPUs (AMD EPYC).", "VASP, check of an input that wasn't run, unfinished: 1 s on 16 vCPUs (AMD EPYC).", "Together these used 4.3 vCPU-hours."]}}